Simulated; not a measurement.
{"series": "A molecule breaks one of its bonds on a bare surface (the etchant: Cl₂)", "what_changes": "the surface and its site", "about": "These values are gathered from the members' own records, and the series may have further members that aren't given here. A pair of members is compared in the methods that have both. The methods disagree on it if two put it in opposite orders, each by more than any stated margin, and it's otherwise too close to tell if one is within that margin. Signs are counted likewise. A percentage is null where the mean size is within the margin. Agreement between methods doesn't show that they're right.", "quantities": [{"quantity": "the barrier from the lowest earlier minimum on the surface to the saddle, in eV", "methods_and_checks": [{"for": ["a free monolayer of MoSe₂", "a free monolayer of MoS₂", "a free monolayer of WS₂", "bare 4H-SiC(11-20)", "bare AlN(10-10)", "bare GaAs(110)", "bare GaN(10-10)", "bare GaP(110)", "bare Ge(100), with buckled dimers (p(2×2))", "bare InP(110)", "bare NiO(100)", "bare Si(100), with buckled dimers (p(2×2))", "bare Si(111), with adatoms and rest atoms (2×2)", "bare amorphous HfO₂", "bare anatase TiO₂(001)", "bare anatase TiO₂(101)", "bare monoclinic HfO₂(-111)", "bare monoclinic HfO₂(001)", "bare monoclinic WO₃(001)", "bare monoclinic ZrO₂(-111)", "bare rutile TiO₂(110)", "bare tetragonal SrTiO₃(001), SrO-ended", "bare tetragonal SrTiO₃(001), TiO₂-ended", "bare zinc-blende ZnS(110)", "bare α-Al₂O₃(0001)", "bare α-MoO₃(010)"], "about": "Plane-wave PAW DFT on slabs in the DFT code, with no zero-point terms. A learned potential proposed the structures, r²SCAN+rVV10 converged them, and any other method is a single point on those. This sort of step hasn't been checked against measurements. Where 17 saddles from the same search were set against experiments, mostly for small molecules on silicon and metals, r²SCAN+rVV10's energy from the gas was off by 0.38 eV on average (70% of their mean size), and too low in 16. RPBE has no dispersion term, so can put a state that dispersion binds, as it does a large adsorbed molecule, far too high. The methods' agreement is therefore also counted without it."}, {"for": ["bare Ag(111)", "bare Al(111)", "bare Au(111)", "bare C54-TiSi₂(001)", "bare CoSi₂(111), ending in a Si–Co–Si trilayer", "bare Cu(100)", "bare Cu(110)", "bare Cu(111)", "bare Ir(111)", "bare IrO₂(110)", "bare Mo(110)", "bare NiAl(110)", "bare NiSi(010), in the setting Pnma, whose b is the shortest axis", "bare Pt(111)", "bare Re(0001)", "bare Rh(111)", "bare Ru(0001)", "bare Ru(10-10)", "bare RuAl(110)", "bare Ta(110)", "bare TaC(100)", "bare TiC(100)", "bare TiN(100)", "bare TiN(111), ending in Ti", "bare W(110)", "bare WC(0001), ending in W", "bare ZrN(100)", "bare cubic TaN(100), distorted", "bare tetragonal W₂N(001), of the β-Mo₂N type", "bare β-Mo₂N(001)", "bare θ-TaN(0001), ending in Ta"], "about": "Plane-wave PAW DFT on slabs in the DFT code, with no zero-point terms. A learned potential proposed the structures, r²SCAN+rVV10 converged them, and any other method is a single point on those. This sort of step hasn't been checked against measurements. Where 17 saddles from the same search were set against experiments, mostly for small molecules on silicon and metals, r²SCAN+rVV10's energy from the gas was off by 0.38 eV on average (70% of their mean size), and too low in 16. In a related check of 14 measured bonds of H, O, Cl and I atoms to metals, r²SCAN+rVV10 overbound by a mean 12% (28% in the four with a halogen), where RPBE erred by 5%. RPBE has no dispersion term, so can put a state that dispersion binds, as it does a large adsorbed molecule, far too high. The methods' agreement is therefore also counted without it."}, {"for": ["bare Co(0001)", "bare Ni(100)", "bare Ni(111)", "bare Pd(111)", "bare RuO₂(110)", "bare Ti(0001)"], "about": "Plane-wave PAW DFT on slabs in the DFT code, with no zero-point terms. A learned potential proposed the structures, r²SCAN+rVV10 converged them, and any other method is a single point on those. This sort of step hasn't been checked against measurements. Where 17 saddles from the same search were set against experiments, mostly for small molecules on silicon and metals, r²SCAN+rVV10's energy from the gas was off by 0.38 eV on average (70% of their mean size), and too low in 16. In a related check of 14 measured bonds of H, O, Cl and I atoms to metals, r²SCAN+rVV10 overbound by a mean 12% (28% in the four with a halogen), where RPBE erred by 5%. The methods' agreement is therefore also counted without them."}], "members": [{"member": "a free monolayer of MoSe₂", "r²SCAN+rVV10": 1.06, "HSE06-D3(BJ)": 1.22, "rev-vdW-DF2": 0.94, "RPBE": 1.28}, {"member": "a free monolayer of MoS₂", "note": "Its own record lists a doubt.", "r²SCAN+rVV10": 1.34, "HSE06-D3(BJ)": 1.53, "rev-vdW-DF2": 1.24, "RPBE": 1.64}, {"member": "a free monolayer of WS₂", "r²SCAN+rVV10": 1.46, "HSE06-D3(BJ)": 1.65, "rev-vdW-DF2": 1.35, "RPBE": 1.76}, {"member": "bare 4H-SiC(11-20)", "note": "Its own record lists a doubt. Its saddle is very loose, or another motion's. Its path leads to 2 Cl (each on 1 Si), in a form 0.52 eV above the lowest product found in r²SCAN+rVV10. The barrier to that one wasn't calculated.", "r²SCAN+rVV10": 0.01, "HSE06-D3(BJ)": 0.06, "rev-vdW-DF2": 0.0, "RPBE": 0.05}, {"member": "bare Ag(111)", "note": "A path with no barrier was found."}, {"member": "bare Al(111)", "note": "A path with no barrier was found."}, {"member": "bare AlN(10-10)", "note": "A path with no barrier was found."}, {"member": "bare Au(111)", "note": "Its own record lists a doubt.", "r²SCAN+rVV10": 0.0, "rev-vdW-DF2": 0.03, "RPBE": 0.07}, {"member": "bare C54-TiSi₂(001)", "note": "A path with no barrier was found."}, {"member": "bare Co(0001)", "note": "A path with no barrier was found."}, {"member": "bare CoSi₂(111), ending in a Si–Co–Si trilayer", "note": "A path with no barrier was found."}, {"member": "bare Cu(100)", "note": "A path with no barrier was found."}, {"member": "bare Cu(110)", "note": "A path with no barrier was found."}, {"member": "bare Cu(111)", "note": "A path with no barrier was found."}, {"member": "bare GaAs(110)", "note": "Its own record lists a doubt.", "r²SCAN+rVV10": 0.03, "HSE06-D3(BJ)": 0.08, "rev-vdW-DF2": 0.01, "RPBE": 0.13}, {"member": "bare GaN(10-10)", "note": "A path with no barrier was found."}, {"member": "bare GaP(110)", "note": "A path with no barrier was found."}, {"member": "bare Ge(100), with buckled dimers (p(2×2))", "note": "A path with no barrier was found."}, {"member": "bare InP(110)", "note": "Its path leads to Cl (on 1 In and 1 P) + Cl (on 1 In), in a form 1.04 eV above the lowest product found in r²SCAN+rVV10. The barrier to that one wasn't calculated.", "r²SCAN+rVV10": 0.06, "HSE06-D3(BJ)": 0.17, "rev-vdW-DF2": 0.04, "RPBE": 0.21}, {"member": "bare Ir(111)", "note": "A path with no barrier was found."}, {"member": "bare IrO₂(110)", "note": "Its own record lists a doubt. Its saddle is very loose, or another motion's.", "r²SCAN+rVV10": 0.03, "rev-vdW-DF2": 0.04, "RPBE": 0.08}, {"member": "bare Mo(110)", "note": "A path with no barrier was found."}, {"member": "bare Ni(100)", "note": "A path with no barrier was found."}, {"member": "bare Ni(111)", "note": "A path with no barrier was found."}, {"member": "bare NiAl(110)", "note": "A path with no barrier was found."}, {"member": "bare NiO(100)", "note": "A path with no barrier was found."}, {"member": "bare NiSi(010), in the setting Pnma, whose b is the shortest axis", "note": "A path with no barrier was found."}, {"member": "bare Pd(111)", "note": "A path with no barrier was found."}, {"member": "bare Pt(111)", "note": "A path with no barrier was found."}, {"member": "bare Re(0001)", "note": "A path with no barrier was found."}, {"member": "bare Rh(111)", "note": "A path with no barrier was found."}, {"member": "bare Ru(0001)", "note": "A path with no barrier was found."}, {"member": "bare Ru(10-10)", "note": "A path with no barrier was found."}, {"member": "bare RuAl(110)", "note": "A path with no barrier was found."}, {"member": "bare RuO₂(110)", "note": "A path with no barrier was found."}, {"member": "bare Si(100), with buckled dimers (p(2×2))", "note": "A path with no barrier was found."}, {"member": "bare Si(111), with adatoms and rest atoms (2×2)", "note": "A path with no barrier was found."}, {"member": "bare Ta(110)", "note": "A path with no barrier was found."}, {"member": "bare TaC(100)", "note": "A path with no barrier was found."}, {"member": "bare Ti(0001)", "note": "A path with no barrier was found."}, {"member": "bare TiC(100)", "note": "No path was found."}, {"member": "bare TiN(100)", "note": "A path with no barrier was found."}, {"member": "bare TiN(111), ending in Ti", "note": "A path with no barrier was found."}, {"member": "bare W(110)", "note": "A path with no barrier was found."}, {"member": "bare WC(0001), ending in W", "note": "A path with no barrier was found."}, {"member": "bare ZrN(100)", "note": "A path with no barrier was found."}, {"member": "bare amorphous HfO₂", "note": "Its own record lists a doubt.", "r²SCAN+rVV10": 0.05, "HSE06-D3(BJ)": 0.08, "rev-vdW-DF2": 0.09, "RPBE": 0.23, "ωB97M-V": -0.01}, {"member": "bare anatase TiO₂(001)", "note": "Its own record lists a doubt. Its path starts after some of the surface's atoms have changed their bonds, whose barrier wasn't calculated.", "r²SCAN+rVV10": 0.06, "HSE06-D3(BJ)": 0.15, "rev-vdW-DF2": 0.04, "RPBE": 0.1, "ωB97M-V": 0.13}, {"member": "bare anatase TiO₂(101)", "r²SCAN+rVV10": 0.77, "HSE06-D3(BJ)": 0.89, "rev-vdW-DF2": 0.79, "RPBE": 1.1, "ωB97M-V": 1.08}, {"member": "bare cubic TaN(100), distorted", "note": "A path with no barrier was found."}, {"member": "bare monoclinic HfO₂(-111)", "note": "Its own record lists a doubt. Its path starts after some of the surface's atoms have changed their bonds, whose barrier wasn't calculated.", "r²SCAN+rVV10": 0.16, "HSE06-D3(BJ)": 0.13, "rev-vdW-DF2": 0.32, "RPBE": 0.55, "ωB97M-V": 0.18}, {"member": "bare monoclinic HfO₂(001)", "note": "Its own record lists a doubt.", "r²SCAN+rVV10": 0.19, "HSE06-D3(BJ)": 0.3, "rev-vdW-DF2": 0.25, "RPBE": 0.46, "ωB97M-V": 0.46}, {"member": "bare monoclinic WO₃(001)", "note": "Its own record lists a doubt.", "r²SCAN+rVV10": 1.34, "HSE06-D3(BJ)": 1.81, "rev-vdW-DF2": 1.28, "RPBE": 1.7}, {"member": "bare monoclinic ZrO₂(-111)", "note": "A path with no barrier was found."}, {"member": "bare rutile TiO₂(110)", "note": "Its own record lists a doubt.", "r²SCAN+rVV10": 0.62, "HSE06-D3(BJ)": 0.85, "rev-vdW-DF2": 0.57, "RPBE": 0.85, "ωB97M-V": 1.19}, {"member": "bare tetragonal SrTiO₃(001), SrO-ended", "note": "A path with no barrier was found."}, {"member": "bare tetragonal SrTiO₃(001), TiO₂-ended", "note": "Its own record lists a doubt.", "r²SCAN+rVV10": 0.31, "HSE06-D3(BJ)": 0.38, "rev-vdW-DF2": 0.3, "RPBE": 0.54, "ωB97M-V": 0.41}, {"member": "bare tetragonal W₂N(001), of the β-Mo₂N type", "note": "A path with no barrier was found."}, {"member": "bare zinc-blende ZnS(110)", "note": "A path with no barrier was found."}, {"member": "bare α-Al₂O₃(0001)", "r²SCAN+rVV10": 0.4, "HSE06-D3(BJ)": 0.4, "rev-vdW-DF2": 0.41, "RPBE": 0.61, "ωB97M-V": 0.43}, {"member": "bare α-MoO₃(010)", "note": "No path was found."}, {"member": "bare β-Mo₂N(001)", "note": "A path with no barrier was found."}, {"member": "bare θ-TaN(0001), ending in Ta", "note": "A path with no barrier was found."}], "agreement": {"margin": 0.03, "all methods but RPBE": {"on_each_member's_sign": {"agree": 12, "disagree": 0, "too_close_to_tell": 5}, "on_each_pair's_order": {"agree": 108, "disagree": 7, "too_close_to_tell": 21}}, "all methods": {"on_each_member's_sign": {"agree": 12, "disagree": 0, "too_close_to_tell": 5}, "on_each_pair's_order": {"agree": 108, "disagree": 7, "too_close_to_tell": 21}}, "rev-vdW-DF2 against r²SCAN+rVV10": {"on_each_member's_sign": {"agree": 13, "disagree": 0, "too_close_to_tell": 4}, "on_each_pair's_order": {"agree": 116, "disagree": 0, "too_close_to_tell": 20}, "mean_difference": -0.0112, "mean_absolute_difference_as_percent_of_the_mean_size": 10.8, "mean_absolute_difference_in_changes_between_members_as_percent_of_their_mean_size": 13.1}, "HSE06-D3(BJ) against r²SCAN+rVV10": {"on_each_member's_sign": {"agree": 13, "disagree": 0, "too_close_to_tell": 2}, "on_each_pair's_order": {"agree": 91, "disagree": 2, "too_close_to_tell": 12}, "mean_difference": 0.123, "mean_absolute_difference_as_percent_of_the_mean_size": 24.2, "mean_absolute_difference_in_changes_between_members_as_percent_of_their_mean_size": 21.1}, "ωB97M-V against r²SCAN+rVV10": {"on_each_member's_sign": {"agree": 7, "disagree": 0, "too_close_to_tell": 1}, "on_each_pair's_order": {"agree": 22, "disagree": 2, "too_close_to_tell": 4}, "mean_difference": 0.164, "mean_absolute_difference_as_percent_of_the_mean_size": 55.9, "mean_absolute_difference_in_changes_between_members_as_percent_of_their_mean_size": 76.2}, "RPBE against r²SCAN+rVV10": {"on_each_member's_sign": {"agree": 13, "disagree": 0, "too_close_to_tell": 4}, "on_each_pair's_order": {"agree": 117, "disagree": 0, "too_close_to_tell": 19}, "mean_difference": 0.204, "mean_absolute_difference_as_percent_of_the_mean_size": 44.0, "mean_absolute_difference_in_changes_between_members_as_percent_of_their_mean_size": 23.2}}}, {"quantity": "the largest rise on the whole way from the reactants to the products, any desorption included, in eV", "methods_and_checks": [{"for": ["a free monolayer of MoSe₂", "a free monolayer of MoS₂", "a free monolayer of WS₂", "bare 4H-SiC(11-20)", "bare AlN(10-10)", "bare GaAs(110)", "bare GaN(10-10)", "bare GaP(110)", "bare Ge(100), with buckled dimers (p(2×2))", "bare InP(110)", "bare NiO(100)", "bare Si(100), with buckled dimers (p(2×2))", "bare Si(111), with adatoms and rest atoms (2×2)", "bare amorphous HfO₂", "bare anatase TiO₂(001)", "bare anatase TiO₂(101)", "bare monoclinic HfO₂(-111)", "bare monoclinic HfO₂(001)", "bare monoclinic WO₃(001)", "bare monoclinic ZrO₂(-111)", "bare rutile TiO₂(110)", "bare tetragonal SrTiO₃(001), SrO-ended", "bare tetragonal SrTiO₃(001), TiO₂-ended", "bare zinc-blende ZnS(110)", "bare α-Al₂O₃(0001)", "bare α-MoO₃(010)"], "about": "Plane-wave PAW DFT on slabs in the DFT code, with no zero-point terms. A learned potential proposed the structures, r²SCAN+rVV10 converged them, and any other method is a single point on those. This sort of step hasn't been checked against measurements. Where 17 saddles from the same search were set against experiments, mostly for small molecules on silicon and metals, r²SCAN+rVV10's energy from the gas was off by 0.38 eV on average (70% of their mean size), and too low in 16. RPBE has no dispersion term, so can put a state that dispersion binds, as it does a large adsorbed molecule, far too high. The methods' agreement is therefore also counted without it."}, {"for": ["bare Ag(111)", "bare Al(111)", "bare Au(111)", "bare C54-TiSi₂(001)", "bare CoSi₂(111), ending in a Si–Co–Si trilayer", "bare Cu(100)", "bare Cu(110)", "bare Cu(111)", "bare Ir(111)", "bare IrO₂(110)", "bare Mo(110)", "bare NiAl(110)", "bare NiSi(010), in the setting Pnma, whose b is the shortest axis", "bare Pt(111)", "bare Re(0001)", "bare Rh(111)", "bare Ru(0001)", "bare Ru(10-10)", "bare RuAl(110)", "bare Ta(110)", "bare TaC(100)", "bare TiC(100)", "bare TiN(100)", "bare TiN(111), ending in Ti", "bare W(110)", "bare WC(0001), ending in W", "bare ZrN(100)", "bare cubic TaN(100), distorted", "bare tetragonal W₂N(001), of the β-Mo₂N type", "bare β-Mo₂N(001)", "bare θ-TaN(0001), ending in Ta"], "about": "Plane-wave PAW DFT on slabs in the DFT code, with no zero-point terms. A learned potential proposed the structures, r²SCAN+rVV10 converged them, and any other method is a single point on those. This sort of step hasn't been checked against measurements. Where 17 saddles from the same search were set against experiments, mostly for small molecules on silicon and metals, r²SCAN+rVV10's energy from the gas was off by 0.38 eV on average (70% of their mean size), and too low in 16. In a related check of 14 measured bonds of H, O, Cl and I atoms to metals, r²SCAN+rVV10 overbound by a mean 12% (28% in the four with a halogen), where RPBE erred by 5%. RPBE has no dispersion term, so can put a state that dispersion binds, as it does a large adsorbed molecule, far too high. The methods' agreement is therefore also counted without it."}, {"for": ["bare Co(0001)", "bare Ni(100)", "bare Ni(111)", "bare Pd(111)", "bare RuO₂(110)", "bare Ti(0001)"], "about": "Plane-wave PAW DFT on slabs in the DFT code, with no zero-point terms. A learned potential proposed the structures, r²SCAN+rVV10 converged them, and any other method is a single point on those. This sort of step hasn't been checked against measurements. Where 17 saddles from the same search were set against experiments, mostly for small molecules on silicon and metals, r²SCAN+rVV10's energy from the gas was off by 0.38 eV on average (70% of their mean size), and too low in 16. In a related check of 14 measured bonds of H, O, Cl and I atoms to metals, r²SCAN+rVV10 overbound by a mean 12% (28% in the four with a halogen), where RPBE erred by 5%. The methods' agreement is therefore also counted without them."}], "members": [{"member": "a free monolayer of MoSe₂", "r²SCAN+rVV10": 1.06, "HSE06-D3(BJ)": 1.22, "rev-vdW-DF2": 0.94, "RPBE": 1.28}, {"member": "a free monolayer of MoS₂", "note": "Its own record lists a doubt.", "r²SCAN+rVV10": 1.34, "HSE06-D3(BJ)": 1.53, "rev-vdW-DF2": 1.24, "RPBE": 1.67}, {"member": "a free monolayer of WS₂", "r²SCAN+rVV10": 1.46, "HSE06-D3(BJ)": 1.65, "rev-vdW-DF2": 1.35, "RPBE": 1.8}, {"member": "bare 4H-SiC(11-20)", "note": "Its own record lists a doubt. Its saddle is very loose, or another motion's. Its path leads to 2 Cl (each on 1 Si), in a form 0.52 eV above the lowest product found in r²SCAN+rVV10. The barrier to that one wasn't calculated.", "r²SCAN+rVV10": 0.01, "HSE06-D3(BJ)": 0.06, "rev-vdW-DF2": 0.0, "RPBE": 0.05}, {"member": "bare Ag(111)", "note": "No saddle was found.", "r²SCAN+rVV10": 0.0}, {"member": "bare Al(111)", "note": "No saddle was found.", "r²SCAN+rVV10": 0.0}, {"member": "bare AlN(10-10)", "note": "A path with no barrier was found. The rise from the adsorbed complex is unknown."}, {"member": "bare Au(111)", "note": "Its own record lists a doubt.", "r²SCAN+rVV10": 0.0, "rev-vdW-DF2": 0.03, "RPBE": 0.13}, {"member": "bare C54-TiSi₂(001)", "note": "No saddle was found. Its own record lists a doubt. Its path starts with one bond already parted, for which no saddle was located.", "r²SCAN+rVV10": 0.0}, {"member": "bare Co(0001)", "note": "No saddle was found.", "r²SCAN+rVV10": 0.0}, {"member": "bare CoSi₂(111), ending in a Si–Co–Si trilayer", "note": "A path with no barrier was found. The rise from the adsorbed complex is unknown."}, {"member": "bare Cu(100)", "note": "No saddle was found.", "r²SCAN+rVV10": 0.0}, {"member": "bare Cu(110)", "note": "No saddle was found.", "r²SCAN+rVV10": 0.0}, {"member": "bare Cu(111)", "note": "No saddle was found.", "r²SCAN+rVV10": 0.0}, {"member": "bare GaAs(110)", "note": "Its own record lists a doubt.", "r²SCAN+rVV10": 0.03, "HSE06-D3(BJ)": 0.08, "rev-vdW-DF2": 0.01, "RPBE": 0.13}, {"member": "bare GaN(10-10)", "note": "A path with no barrier was found. The rise from the adsorbed complex is unknown."}, {"member": "bare GaP(110)", "note": "A path with no barrier was found. The rise from the adsorbed complex is unknown."}, {"member": "bare Ge(100), with buckled dimers (p(2×2))", "note": "No saddle was found. Its own record lists a doubt.", "r²SCAN+rVV10": 0.0}, {"member": "bare InP(110)", "note": "Its path leads to Cl (on 1 In and 1 P) + Cl (on 1 In), in a form 1.04 eV above the lowest product found in r²SCAN+rVV10. The barrier to that one wasn't calculated.", "r²SCAN+rVV10": 0.06, "HSE06-D3(BJ)": 0.17, "rev-vdW-DF2": 0.04, "RPBE": 0.21}, {"member": "bare Ir(111)", "note": "No saddle was found.", "r²SCAN+rVV10": 0.0}, {"member": "bare IrO₂(110)", "note": "Its own record lists a doubt. Its saddle is very loose, or another motion's.", "r²SCAN+rVV10": 0.03, "rev-vdW-DF2": 0.04, "RPBE": 0.08}, {"member": "bare Mo(110)", "note": "No saddle was found.", "r²SCAN+rVV10": 0.0}, {"member": "bare Ni(100)", "note": "No saddle was found.", "r²SCAN+rVV10": 0.0}, {"member": "bare Ni(111)", "note": "No saddle was found.", "r²SCAN+rVV10": 0.0}, {"member": "bare NiAl(110)", "note": "No saddle was found.", "r²SCAN+rVV10": 0.0}, {"member": "bare NiO(100)", "note": "No saddle was found. Its own record lists a doubt.", "r²SCAN+rVV10": 0.0}, {"member": "bare NiSi(010), in the setting Pnma, whose b is the shortest axis", "note": "No saddle was found. Its own record lists a doubt.", "r²SCAN+rVV10": 0.0}, {"member": "bare Pd(111)", "note": "No saddle was found. Its own record lists a doubt.", "r²SCAN+rVV10": 0.0}, {"member": "bare Pt(111)", "note": "No saddle was found. Its own record lists a doubt.", "r²SCAN+rVV10": 0.0}, {"member": "bare Re(0001)", "note": "No saddle was found.", "r²SCAN+rVV10": 0.0}, {"member": "bare Rh(111)", "note": "No saddle was found. Its own record lists a doubt.", "r²SCAN+rVV10": 0.0}, {"member": "bare Ru(0001)", "note": "No saddle was found.", "r²SCAN+rVV10": 0.0}, {"member": "bare Ru(10-10)", "note": "No saddle was found. Its own record lists a doubt.", "r²SCAN+rVV10": 0.0}, {"member": "bare RuAl(110)", "note": "No saddle was found. Its own record lists a doubt.", "r²SCAN+rVV10": 0.0}, {"member": "bare RuO₂(110)", "note": "No saddle was found. Its own record lists a doubt.", "r²SCAN+rVV10": 0.0}, {"member": "bare Si(100), with buckled dimers (p(2×2))", "note": "No saddle was found. Its own record lists a doubt.", "r²SCAN+rVV10": 0.0}, {"member": "bare Si(111), with adatoms and rest atoms (2×2)", "note": "No saddle was found. Its own record lists a doubt.", "r²SCAN+rVV10": 0.0}, {"member": "bare Ta(110)", "note": "No saddle was found.", "r²SCAN+rVV10": 0.0}, {"member": "bare TaC(100)", "note": "No saddle was found. Its path starts with one bond already parted, for which no saddle was located.", "r²SCAN+rVV10": 0.0}, {"member": "bare Ti(0001)", "note": "No saddle was found. Its own record lists a doubt.", "r²SCAN+rVV10": 0.0}, {"member": "bare TiC(100)", "note": "No path was found."}, {"member": "bare TiN(100)", "note": "No saddle was found. Its own record lists a doubt. Its path starts with one bond already parted, for which no saddle was located.", "r²SCAN+rVV10": 0.0}, {"member": "bare TiN(111), ending in Ti", "note": "No saddle was found. Its own record lists a doubt. Its path starts with one bond already parted, for which no saddle was located.", "r²SCAN+rVV10": 0.0}, {"member": "bare W(110)", "note": "No saddle was found.", "r²SCAN+rVV10": 0.0}, {"member": "bare WC(0001), ending in W", "note": "No saddle was found.", "r²SCAN+rVV10": 0.0}, {"member": "bare ZrN(100)", "note": "No saddle was found. Its own record lists a doubt. Its path starts with one bond already parted, for which no saddle was located.", "r²SCAN+rVV10": 0.0}, {"member": "bare amorphous HfO₂", "note": "Its own record lists a doubt.", "r²SCAN+rVV10": 0.05, "HSE06-D3(BJ)": 0.08, "rev-vdW-DF2": 0.09, "RPBE": 0.23, "ωB97M-V": -0.01}, {"member": "bare anatase TiO₂(001)", "note": "Its own record lists a doubt. Its path starts after some of the surface's atoms have changed their bonds, whose barrier wasn't calculated.", "r²SCAN+rVV10": 0.06, "HSE06-D3(BJ)": 0.15, "rev-vdW-DF2": 0.04, "RPBE": 0.1, "ωB97M-V": 0.13}, {"member": "bare anatase TiO₂(101)", "r²SCAN+rVV10": 0.77, "HSE06-D3(BJ)": 0.89, "rev-vdW-DF2": 0.79, "RPBE": 1.24, "ωB97M-V": 1.08}, {"member": "bare cubic TaN(100), distorted", "note": "No saddle was found. Its own record lists a doubt. Its path starts with one bond already parted, for which no saddle was located.", "r²SCAN+rVV10": 0.0}, {"member": "bare monoclinic HfO₂(-111)", "note": "Its own record lists a doubt. Its path starts after some of the surface's atoms have changed their bonds, whose barrier wasn't calculated.", "r²SCAN+rVV10": 0.16, "HSE06-D3(BJ)": 0.13, "rev-vdW-DF2": 0.32, "RPBE": 0.55, "ωB97M-V": 0.18}, {"member": "bare monoclinic HfO₂(001)", "note": "Its own record lists a doubt.", "r²SCAN+rVV10": 0.19, "HSE06-D3(BJ)": 0.3, "rev-vdW-DF2": 0.25, "RPBE": 0.46, "ωB97M-V": 0.46}, {"member": "bare monoclinic WO₃(001)", "note": "Its own record lists a doubt.", "r²SCAN+rVV10": 1.34, "HSE06-D3(BJ)": 1.81, "rev-vdW-DF2": 1.28, "RPBE": 1.95}, {"member": "bare monoclinic ZrO₂(-111)", "note": "A path with no barrier was found. The rise from the adsorbed complex is unknown."}, {"member": "bare rutile TiO₂(110)", "note": "Its own record lists a doubt.", "r²SCAN+rVV10": 0.62, "HSE06-D3(BJ)": 0.85, "rev-vdW-DF2": 0.57, "RPBE": 1.1, "ωB97M-V": 1.19}, {"member": "bare tetragonal SrTiO₃(001), SrO-ended", "note": "No saddle was found. Its own record lists a doubt.", "r²SCAN+rVV10": 0.0}, {"member": "bare tetragonal SrTiO₃(001), TiO₂-ended", "note": "Its own record lists a doubt.", "r²SCAN+rVV10": 0.31, "HSE06-D3(BJ)": 0.38, "rev-vdW-DF2": 0.3, "RPBE": 0.54, "ωB97M-V": 0.41}, {"member": "bare tetragonal W₂N(001), of the β-Mo₂N type", "note": "No saddle was found. Its own record lists a doubt. Its path starts with one bond already parted, for which no saddle was located.", "r²SCAN+rVV10": 0.0}, {"member": "bare zinc-blende ZnS(110)", "note": "A path with no barrier was found. The rise from the adsorbed complex is unknown."}, {"member": "bare α-Al₂O₃(0001)", "r²SCAN+rVV10": 0.4, "HSE06-D3(BJ)": 0.4, "rev-vdW-DF2": 0.41, "RPBE": 0.61, "ωB97M-V": 0.43}, {"member": "bare α-MoO₃(010)", "note": "No path was found."}, {"member": "bare β-Mo₂N(001)", "note": "No saddle was found. Its own record lists a doubt.", "r²SCAN+rVV10": 0.0}, {"member": "bare θ-TaN(0001), ending in Ta", "note": "No saddle was found. Its own record lists a doubt.", "r²SCAN+rVV10": 0.0}], "agreement": {"margin": 0.03, "all methods but RPBE": {"on_each_member's_sign": {"agree": 12, "disagree": 0, "too_close_to_tell": 5}, "on_each_pair's_order": {"agree": 108, "disagree": 7, "too_close_to_tell": 21}}, "all methods": {"on_each_member's_sign": {"agree": 12, "disagree": 0, "too_close_to_tell": 5}, "on_each_pair's_order": {"agree": 108, "disagree": 7, "too_close_to_tell": 21}}, "rev-vdW-DF2 against r²SCAN+rVV10": {"on_each_member's_sign": {"agree": 13, "disagree": 0, "too_close_to_tell": 4}, "on_each_pair's_order": {"agree": 116, "disagree": 0, "too_close_to_tell": 20}, "mean_difference": -0.0112, "mean_absolute_difference_as_percent_of_the_mean_size": 10.8, "mean_absolute_difference_in_changes_between_members_as_percent_of_their_mean_size": 13.1}, "HSE06-D3(BJ) against r²SCAN+rVV10": {"on_each_member's_sign": {"agree": 13, "disagree": 0, "too_close_to_tell": 2}, "on_each_pair's_order": {"agree": 91, "disagree": 2, "too_close_to_tell": 12}, "mean_difference": 0.123, "mean_absolute_difference_as_percent_of_the_mean_size": 24.2, "mean_absolute_difference_in_changes_between_members_as_percent_of_their_mean_size": 21.1}, "ωB97M-V against r²SCAN+rVV10": {"on_each_member's_sign": {"agree": 7, "disagree": 0, "too_close_to_tell": 1}, "on_each_pair's_order": {"agree": 22, "disagree": 2, "too_close_to_tell": 4}, "mean_difference": 0.164, "mean_absolute_difference_as_percent_of_the_mean_size": 55.9, "mean_absolute_difference_in_changes_between_members_as_percent_of_their_mean_size": 76.2}, "RPBE against r²SCAN+rVV10": {"on_each_member's_sign": {"agree": 13, "disagree": 0, "too_close_to_tell": 4}, "on_each_pair's_order": {"agree": 116, "disagree": 1, "too_close_to_tell": 19}, "mean_difference": 0.249, "mean_absolute_difference_as_percent_of_the_mean_size": 53.7, "mean_absolute_difference_in_changes_between_members_as_percent_of_their_mean_size": 33.5}}}, {"quantity": "the saddle's energy from the gas, in eV", "methods_and_checks": [{"for": ["a free monolayer of MoSe₂", "a free monolayer of MoS₂", "a free monolayer of WS₂", "bare 4H-SiC(11-20)", "bare AlN(10-10)", "bare GaAs(110)", "bare GaN(10-10)", "bare GaP(110)", "bare Ge(100), with buckled dimers (p(2×2))", "bare InP(110)", "bare NiO(100)", "bare Si(100), with buckled dimers (p(2×2))", "bare Si(111), with adatoms and rest atoms (2×2)", "bare amorphous HfO₂", "bare anatase TiO₂(001)", "bare anatase TiO₂(101)", "bare monoclinic HfO₂(-111)", "bare monoclinic HfO₂(001)", "bare monoclinic WO₃(001)", "bare monoclinic ZrO₂(-111)", "bare rutile TiO₂(110)", "bare tetragonal SrTiO₃(001), SrO-ended", "bare tetragonal SrTiO₃(001), TiO₂-ended", "bare zinc-blende ZnS(110)", "bare α-Al₂O₃(0001)", "bare α-MoO₃(010)"], "about": "Plane-wave PAW DFT on slabs in the DFT code, with no zero-point terms. A learned potential proposed the structures, r²SCAN+rVV10 converged them, and any other method is a single point on those. This sort of step hasn't been checked against measurements. Where 17 saddles from the same search were set against experiments, mostly for small molecules on silicon and metals, r²SCAN+rVV10's energy from the gas was off by 0.38 eV on average (70% of their mean size), and too low in 16. RPBE has no dispersion term, so can put a state that dispersion binds, as it does a large adsorbed molecule, far too high. The methods' agreement is therefore also counted without it."}, {"for": ["bare Ag(111)", "bare Al(111)", "bare Au(111)", "bare C54-TiSi₂(001)", "bare CoSi₂(111), ending in a Si–Co–Si trilayer", "bare Cu(100)", "bare Cu(110)", "bare Cu(111)", "bare Ir(111)", "bare IrO₂(110)", "bare Mo(110)", "bare NiAl(110)", "bare NiSi(010), in the setting Pnma, whose b is the shortest axis", "bare Pt(111)", "bare Re(0001)", "bare Rh(111)", "bare Ru(0001)", "bare Ru(10-10)", "bare RuAl(110)", "bare Ta(110)", "bare TaC(100)", "bare TiC(100)", "bare TiN(100)", "bare TiN(111), ending in Ti", "bare W(110)", "bare WC(0001), ending in W", "bare ZrN(100)", "bare cubic TaN(100), distorted", "bare tetragonal W₂N(001), of the β-Mo₂N type", "bare β-Mo₂N(001)", "bare θ-TaN(0001), ending in Ta"], "about": "Plane-wave PAW DFT on slabs in the DFT code, with no zero-point terms. A learned potential proposed the structures, r²SCAN+rVV10 converged them, and any other method is a single point on those. This sort of step hasn't been checked against measurements. Where 17 saddles from the same search were set against experiments, mostly for small molecules on silicon and metals, r²SCAN+rVV10's energy from the gas was off by 0.38 eV on average (70% of their mean size), and too low in 16. In a related check of 14 measured bonds of H, O, Cl and I atoms to metals, r²SCAN+rVV10 overbound by a mean 12% (28% in the four with a halogen), where RPBE erred by 5%. RPBE has no dispersion term, so can put a state that dispersion binds, as it does a large adsorbed molecule, far too high. The methods' agreement is therefore also counted without it."}, {"for": ["bare Co(0001)", "bare Ni(100)", "bare Ni(111)", "bare Pd(111)", "bare RuO₂(110)", "bare Ti(0001)"], "about": "Plane-wave PAW DFT on slabs in the DFT code, with no zero-point terms. A learned potential proposed the structures, r²SCAN+rVV10 converged them, and any other method is a single point on those. This sort of step hasn't been checked against measurements. Where 17 saddles from the same search were set against experiments, mostly for small molecules on silicon and metals, r²SCAN+rVV10's energy from the gas was off by 0.38 eV on average (70% of their mean size), and too low in 16. In a related check of 14 measured bonds of H, O, Cl and I atoms to metals, r²SCAN+rVV10 overbound by a mean 12% (28% in the four with a halogen), where RPBE erred by 5%. The methods' agreement is therefore also counted without them."}], "members": [{"member": "a free monolayer of MoSe₂", "r²SCAN+rVV10": 0.77, "HSE06-D3(BJ)": 0.89, "rev-vdW-DF2": 0.63, "RPBE": 1.27}, {"member": "a free monolayer of MoS₂", "note": "Its own record lists a doubt.", "r²SCAN+rVV10": 1.09, "HSE06-D3(BJ)": 1.23, "rev-vdW-DF2": 0.97, "RPBE": 1.67}, {"member": "a free monolayer of WS₂", "r²SCAN+rVV10": 1.21, "HSE06-D3(BJ)": 1.33, "rev-vdW-DF2": 1.09, "RPBE": 1.8}, {"member": "bare 4H-SiC(11-20)", "note": "Its own record lists a doubt. Its saddle is very loose, or another motion's. Its path leads to 2 Cl (each on 1 Si), in a form 0.52 eV above the lowest product found in r²SCAN+rVV10. The barrier to that one wasn't calculated.", "r²SCAN+rVV10": -0.7, "HSE06-D3(BJ)": -0.54, "rev-vdW-DF2": -0.71, "RPBE": -0.13}, {"member": "bare Ag(111)", "note": "A path with no barrier was found."}, {"member": "bare Al(111)", "note": "A path with no barrier was found."}, {"member": "bare AlN(10-10)", "note": "A path with no barrier was found."}, {"member": "bare Au(111)", "note": "Its own record lists a doubt.", "r²SCAN+rVV10": -0.62, "rev-vdW-DF2": -0.46, "RPBE": 0.13}, {"member": "bare C54-TiSi₂(001)", "note": "A path with no barrier was found."}, {"member": "bare Co(0001)", "note": "A path with no barrier was found."}, {"member": "bare CoSi₂(111), ending in a Si–Co–Si trilayer", "note": "A path with no barrier was found."}, {"member": "bare Cu(100)", "note": "A path with no barrier was found."}, {"member": "bare Cu(110)", "note": "A path with no barrier was found."}, {"member": "bare Cu(111)", "note": "A path with no barrier was found."}, {"member": "bare GaAs(110)", "note": "Its own record lists a doubt.", "r²SCAN+rVV10": -0.66, "HSE06-D3(BJ)": -0.43, "rev-vdW-DF2": -0.74, "RPBE": -0.09}, {"member": "bare GaN(10-10)", "note": "A path with no barrier was found."}, {"member": "bare GaP(110)", "note": "A path with no barrier was found."}, {"member": "bare Ge(100), with buckled dimers (p(2×2))", "note": "A path with no barrier was found."}, {"member": "bare InP(110)", "note": "Its path leads to Cl (on 1 In and 1 P) + Cl (on 1 In), in a form 1.04 eV above the lowest product found in r²SCAN+rVV10. The barrier to that one wasn't calculated.", "r²SCAN+rVV10": -0.54, "HSE06-D3(BJ)": -0.28, "rev-vdW-DF2": -0.59, "RPBE": 0.05}, {"member": "bare Ir(111)", "note": "A path with no barrier was found."}, {"member": "bare IrO₂(110)", "note": "Its own record lists a doubt. Its saddle is very loose, or another motion's.", "r²SCAN+rVV10": -1.58, "rev-vdW-DF2": -1.43, "RPBE": -0.65}, {"member": "bare Mo(110)", "note": "A path with no barrier was found."}, {"member": "bare Ni(100)", "note": "A path with no barrier was found."}, {"member": "bare Ni(111)", "note": "A path with no barrier was found."}, {"member": "bare NiAl(110)", "note": "A path with no barrier was found."}, {"member": "bare NiO(100)", "note": "A path with no barrier was found."}, {"member": "bare NiSi(010), in the setting Pnma, whose b is the shortest axis", "note": "A path with no barrier was found."}, {"member": "bare Pd(111)", "note": "A path with no barrier was found."}, {"member": "bare Pt(111)", "note": "A path with no barrier was found."}, {"member": "bare Re(0001)", "note": "A path with no barrier was found."}, {"member": "bare Rh(111)", "note": "A path with no barrier was found."}, {"member": "bare Ru(0001)", "note": "A path with no barrier was found."}, {"member": "bare Ru(10-10)", "note": "A path with no barrier was found."}, {"member": "bare RuAl(110)", "note": "A path with no barrier was found."}, {"member": "bare RuO₂(110)", "note": "A path with no barrier was found."}, {"member": "bare Si(100), with buckled dimers (p(2×2))", "note": "A path with no barrier was found."}, {"member": "bare Si(111), with adatoms and rest atoms (2×2)", "note": "A path with no barrier was found."}, {"member": "bare Ta(110)", "note": "A path with no barrier was found."}, {"member": "bare TaC(100)", "note": "A path with no barrier was found."}, {"member": "bare Ti(0001)", "note": "A path with no barrier was found."}, {"member": "bare TiC(100)", "note": "No path was found."}, {"member": "bare TiN(100)", "note": "A path with no barrier was found."}, {"member": "bare TiN(111), ending in Ti", "note": "A path with no barrier was found."}, {"member": "bare W(110)", "note": "A path with no barrier was found."}, {"member": "bare WC(0001), ending in W", "note": "A path with no barrier was found."}, {"member": "bare ZrN(100)", "note": "A path with no barrier was found."}, {"member": "bare amorphous HfO₂", "note": "Its own record lists a doubt.", "r²SCAN+rVV10": -0.77, "HSE06-D3(BJ)": -0.66, "rev-vdW-DF2": -0.64, "RPBE": 0.07, "ωB97M-V": -0.64}, {"member": "bare anatase TiO₂(001)", "note": "Its own record lists a doubt. Its path starts after some of the surface's atoms have changed their bonds, whose barrier wasn't calculated.", "r²SCAN+rVV10": -0.95, "HSE06-D3(BJ)": -0.87, "rev-vdW-DF2": -0.75, "RPBE": -0.05, "ωB97M-V": -0.46}, {"member": "bare anatase TiO₂(101)", "r²SCAN+rVV10": 0.32, "HSE06-D3(BJ)": 0.43, "rev-vdW-DF2": 0.43, "RPBE": 1.24, "ωB97M-V": 0.65}, {"member": "bare cubic TaN(100), distorted", "note": "A path with no barrier was found."}, {"member": "bare monoclinic HfO₂(-111)", "note": "Its own record lists a doubt. Its path starts after some of the surface's atoms have changed their bonds, whose barrier wasn't calculated.", "r²SCAN+rVV10": -0.61, "HSE06-D3(BJ)": -0.53, "rev-vdW-DF2": -0.34, "RPBE": 0.56, "ωB97M-V": -0.32}, {"member": "bare monoclinic HfO₂(001)", "note": "Its own record lists a doubt.", "r²SCAN+rVV10": -0.62, "HSE06-D3(BJ)": -0.39, "rev-vdW-DF2": -0.45, "RPBE": 0.35, "ωB97M-V": -0.04}, {"member": "bare monoclinic WO₃(001)", "note": "Its own record lists a doubt.", "r²SCAN+rVV10": 0.82, "HSE06-D3(BJ)": 1.32, "rev-vdW-DF2": 0.88, "RPBE": 1.95}, {"member": "bare monoclinic ZrO₂(-111)", "note": "A path with no barrier was found."}, {"member": "bare rutile TiO₂(110)", "note": "Its own record lists a doubt.", "r²SCAN+rVV10": 0.04, "HSE06-D3(BJ)": 0.25, "rev-vdW-DF2": 0.1, "RPBE": 1.1, "ωB97M-V": 0.61}, {"member": "bare tetragonal SrTiO₃(001), SrO-ended", "note": "A path with no barrier was found."}, {"member": "bare tetragonal SrTiO₃(001), TiO₂-ended", "note": "Its own record lists a doubt.", "r²SCAN+rVV10": -0.36, "HSE06-D3(BJ)": -0.23, "rev-vdW-DF2": -0.31, "RPBE": 0.42, "ωB97M-V": 0.11}, {"member": "bare tetragonal W₂N(001), of the β-Mo₂N type", "note": "A path with no barrier was found."}, {"member": "bare zinc-blende ZnS(110)", "note": "A path with no barrier was found."}, {"member": "bare α-Al₂O₃(0001)", "r²SCAN+rVV10": -0.27, "HSE06-D3(BJ)": -0.16, "rev-vdW-DF2": -0.23, "RPBE": 0.37, "ωB97M-V": 0.06}, {"member": "bare α-MoO₃(010)", "note": "No path was found."}, {"member": "bare β-Mo₂N(001)", "note": "A path with no barrier was found."}, {"member": "bare θ-TaN(0001), ending in Ta", "note": "A path with no barrier was found."}], "agreement": {"margin": 0.03, "all methods but RPBE": {"on_each_member's_sign": {"agree": 15, "disagree": 2}, "on_each_pair's_order": {"agree": 119, "disagree": 10, "too_close_to_tell": 7}}, "all methods": {"on_each_member's_sign": {"agree": 10, "disagree": 7}, "on_each_pair's_order": {"agree": 114, "disagree": 15, "too_close_to_tell": 7}}, "rev-vdW-DF2 against r²SCAN+rVV10": {"on_each_member's_sign": {"agree": 17, "disagree": 0}, "on_each_pair's_order": {"agree": 125, "disagree": 5, "too_close_to_tell": 6}, "mean_difference": 0.0518, "mean_absolute_difference_as_percent_of_the_mean_size": 16.1, "mean_absolute_difference_in_changes_between_members_as_percent_of_their_mean_size": 16.3}, "HSE06-D3(BJ) against r²SCAN+rVV10": {"on_each_member's_sign": {"agree": 15, "disagree": 0}, "on_each_pair's_order": {"agree": 100, "disagree": 2, "too_close_to_tell": 3}, "mean_difference": 0.173, "mean_absolute_difference_as_percent_of_the_mean_size": 26.6, "mean_absolute_difference_in_changes_between_members_as_percent_of_their_mean_size": 12.5}, "ωB97M-V against r²SCAN+rVV10": {"on_each_member's_sign": {"agree": 6, "disagree": 2}, "on_each_pair's_order": {"agree": 25, "disagree": 2, "too_close_to_tell": 1}, "mean_difference": 0.399, "mean_absolute_difference_as_percent_of_the_mean_size": 81.0, "mean_absolute_difference_in_changes_between_members_as_percent_of_their_mean_size": 36.3}, "RPBE against r²SCAN+rVV10": {"on_each_member's_sign": {"agree": 10, "disagree": 7}, "on_each_pair's_order": {"agree": 118, "disagree": 12, "too_close_to_tell": 6}, "mean_difference": 0.794, "mean_absolute_difference_as_percent_of_the_mean_size": 113.1, "mean_absolute_difference_in_changes_between_members_as_percent_of_their_mean_size": 28.4}}}, {"quantity": "the adsorption energy, in eV", "methods_and_checks": [{"for": ["a free monolayer of MoSe₂", "a free monolayer of MoS₂", "a free monolayer of WS₂", "bare 4H-SiC(11-20)", "bare AlN(10-10)", "bare GaN(10-10)", "bare GaP(110)", "bare InP(110)", "bare amorphous HfO₂", "bare anatase TiO₂(101)", "bare monoclinic HfO₂(-111)", "bare monoclinic HfO₂(001)", "bare monoclinic WO₃(001)", "bare monoclinic ZrO₂(-111)", "bare rutile TiO₂(110)", "bare tetragonal SrTiO₃(001), TiO₂-ended", "bare zinc-blende ZnS(110)", "bare α-Al₂O₃(0001)", "bare α-MoO₃(010)"], "about": "Plane-wave PAW DFT on slabs in the DFT code, with no zero-point terms. A learned potential proposed the structures, r²SCAN+rVV10 converged them, and any other method is a single point on those. This sort of step hasn't been checked against measurements. Where 17 saddles from the same search were set against experiments, mostly for small molecules on silicon and metals, r²SCAN+rVV10's energy from the gas was off by 0.38 eV on average (70% of their mean size), and too low in 16. RPBE has no dispersion term, so can put a state that dispersion binds, as it does a large adsorbed molecule, far too high. The methods' agreement is therefore also counted without it."}, {"for": ["bare CoSi₂(111), ending in a Si–Co–Si trilayer", "bare IrO₂(110)"], "about": "Plane-wave PAW DFT on slabs in the DFT code, with no zero-point terms. A learned potential proposed the structures, r²SCAN+rVV10 converged them, and any other method is a single point on those. This sort of step hasn't been checked against measurements. Where 17 saddles from the same search were set against experiments, mostly for small molecules on silicon and metals, r²SCAN+rVV10's energy from the gas was off by 0.38 eV on average (70% of their mean size), and too low in 16. In a related check of 14 measured bonds of H, O, Cl and I atoms to metals, r²SCAN+rVV10 overbound by a mean 12% (28% in the four with a halogen), where RPBE erred by 5%. RPBE has no dispersion term, so can put a state that dispersion binds, as it does a large adsorbed molecule, far too high. The methods' agreement is therefore also counted without it."}], "members": [{"member": "a free monolayer of MoSe₂", "r²SCAN+rVV10": -0.29, "HSE06-D3(BJ)": -0.34, "rev-vdW-DF2": -0.31, "RPBE": -0.01}, {"member": "a free monolayer of MoS₂", "note": "Its own record lists a doubt.", "r²SCAN+rVV10": -0.26, "HSE06-D3(BJ)": -0.3, "rev-vdW-DF2": -0.27, "RPBE": 0.03}, {"member": "a free monolayer of WS₂", "r²SCAN+rVV10": -0.25, "HSE06-D3(BJ)": -0.31, "rev-vdW-DF2": -0.26, "RPBE": 0.05}, {"member": "bare 4H-SiC(11-20)", "note": "Its own record lists a doubt. The gas is whole there, but already has a chemical bond to the surface.", "r²SCAN+rVV10": -0.71, "HSE06-D3(BJ)": -0.6, "rev-vdW-DF2": -0.71, "RPBE": -0.18}, {"member": "bare AlN(10-10)", "r²SCAN+rVV10": -1.28, "HSE06-D3(BJ)": -1.11, "rev-vdW-DF2": -1.22, "RPBE": -0.78, "ωB97M-V": -0.62}, {"member": "bare CoSi₂(111), ending in a Si–Co–Si trilayer", "r²SCAN+rVV10": -0.24, "rev-vdW-DF2": -0.22, "RPBE": 0.13}, {"member": "bare GaN(10-10)", "r²SCAN+rVV10": -0.91, "HSE06-D3(BJ)": -0.76, "rev-vdW-DF2": -0.83, "RPBE": -0.4, "ωB97M-V": -0.34}, {"member": "bare GaP(110)", "r²SCAN+rVV10": -0.57, "HSE06-D3(BJ)": -0.46, "rev-vdW-DF2": -0.59, "RPBE": -0.07, "ωB97M-V": -0.1}, {"member": "bare InP(110)", "r²SCAN+rVV10": -0.61, "HSE06-D3(BJ)": -0.45, "rev-vdW-DF2": -0.63, "RPBE": -0.16}, {"member": "bare IrO₂(110)", "note": "Its own record lists a doubt.", "r²SCAN+rVV10": -1.61, "rev-vdW-DF2": -1.47, "RPBE": -0.73}, {"member": "bare amorphous HfO₂", "note": "Its own record lists a doubt.", "r²SCAN+rVV10": -0.83, "HSE06-D3(BJ)": -0.74, "rev-vdW-DF2": -0.72, "RPBE": -0.16, "ωB97M-V": -0.62}, {"member": "bare anatase TiO₂(101)", "r²SCAN+rVV10": -0.45, "HSE06-D3(BJ)": -0.47, "rev-vdW-DF2": -0.36, "RPBE": 0.14, "ωB97M-V": -0.44}, {"member": "bare monoclinic HfO₂(-111)", "note": "Its own record lists a doubt. Its path starts after some of the surface's atoms have changed their bonds, whose barrier wasn't calculated.", "r²SCAN+rVV10": -0.76, "HSE06-D3(BJ)": -0.66, "rev-vdW-DF2": -0.66, "RPBE": 0.01, "ωB97M-V": -0.5}, {"member": "bare monoclinic HfO₂(001)", "note": "Its own record lists a doubt.", "r²SCAN+rVV10": -0.81, "HSE06-D3(BJ)": -0.7, "rev-vdW-DF2": -0.7, "RPBE": -0.11, "ωB97M-V": -0.5}, {"member": "bare monoclinic WO₃(001)", "note": "Its own record lists a doubt.", "r²SCAN+rVV10": -0.52, "HSE06-D3(BJ)": -0.49, "rev-vdW-DF2": -0.4, "RPBE": 0.25}, {"member": "bare monoclinic ZrO₂(-111)", "r²SCAN+rVV10": -0.74, "HSE06-D3(BJ)": -0.68, "rev-vdW-DF2": -0.66, "RPBE": -0.03, "ωB97M-V": -0.48}, {"member": "bare rutile TiO₂(110)", "note": "Its own record lists a doubt.", "r²SCAN+rVV10": -0.58, "HSE06-D3(BJ)": -0.6, "rev-vdW-DF2": -0.47, "RPBE": 0.25, "ωB97M-V": -0.59}, {"member": "bare tetragonal SrTiO₃(001), TiO₂-ended", "note": "Its own record lists a doubt.", "r²SCAN+rVV10": -0.66, "HSE06-D3(BJ)": -0.6, "rev-vdW-DF2": -0.6, "RPBE": -0.12, "ωB97M-V": -0.31}, {"member": "bare zinc-blende ZnS(110)", "r²SCAN+rVV10": -0.45, "HSE06-D3(BJ)": -0.42, "rev-vdW-DF2": -0.41, "RPBE": 0.08, "ωB97M-V": -0.28}, {"member": "bare α-Al₂O₃(0001)", "r²SCAN+rVV10": -0.67, "HSE06-D3(BJ)": -0.57, "rev-vdW-DF2": -0.64, "RPBE": -0.23, "ωB97M-V": -0.37}, {"member": "bare α-MoO₃(010)", "note": "Its own record lists a doubt.", "r²SCAN+rVV10": -0.22, "HSE06-D3(BJ)": -0.22, "rev-vdW-DF2": -0.17, "RPBE": 0.16, "ωB97M-V": -0.2}], "agreement": {"margin": 0.03, "all methods but RPBE": {"on_each_member's_sign": {"agree": 21, "disagree": 0}, "on_each_pair's_order": {"agree": 152, "disagree": 22, "too_close_to_tell": 36}}, "all methods": {"on_each_member's_sign": {"agree": 10, "disagree": 7, "too_close_to_tell": 4}, "on_each_pair's_order": {"agree": 117, "disagree": 56, "too_close_to_tell": 37}}, "rev-vdW-DF2 against r²SCAN+rVV10": {"on_each_member's_sign": {"agree": 21, "disagree": 0}, "on_each_pair's_order": {"agree": 186, "disagree": 1, "too_close_to_tell": 23}, "mean_difference": 0.0533, "mean_absolute_difference_as_percent_of_the_mean_size": 9.5, "mean_absolute_difference_in_changes_between_members_as_percent_of_their_mean_size": 16.5}, "HSE06-D3(BJ) against r²SCAN+rVV10": {"on_each_member's_sign": {"agree": 19, "disagree": 0}, "on_each_pair's_order": {"agree": 146, "disagree": 1, "too_close_to_tell": 24}, "mean_difference": 0.0574, "mean_absolute_difference_as_percent_of_the_mean_size": 12.7, "mean_absolute_difference_in_changes_between_members_as_percent_of_their_mean_size": 28.8}, "ωB97M-V against r²SCAN+rVV10": {"on_each_member's_sign": {"agree": 13, "disagree": 0}, "on_each_pair's_order": {"agree": 49, "disagree": 16, "too_close_to_tell": 13}, "mean_difference": 0.275, "mean_absolute_difference_as_percent_of_the_mean_size": 40.3, "mean_absolute_difference_in_changes_between_members_as_percent_of_their_mean_size": 82.9}, "RPBE against r²SCAN+rVV10": {"on_each_member's_sign": {"agree": 10, "disagree": 7, "too_close_to_tell": 4}, "on_each_pair's_order": {"agree": 151, "disagree": 35, "too_close_to_tell": 24}, "mean_difference": 0.55, "mean_absolute_difference_as_percent_of_the_mean_size": 86.0, "mean_absolute_difference_in_changes_between_members_as_percent_of_their_mean_size": 56.0}}}, {"quantity": "the reaction energy, in eV", "methods_and_checks": [{"for": ["a free monolayer of MoSe₂", "a free monolayer of MoS₂", "a free monolayer of WS₂", "bare 4H-SiC(11-20)", "bare AlN(10-10)", "bare GaAs(110)", "bare GaN(10-10)", "bare GaP(110)", "bare Ge(100), with buckled dimers (p(2×2))", "bare InP(110)", "bare NiO(100)", "bare Si(100), with buckled dimers (p(2×2))", "bare Si(111), with adatoms and rest atoms (2×2)", "bare amorphous HfO₂", "bare anatase TiO₂(001)", "bare anatase TiO₂(101)", "bare monoclinic HfO₂(-111)", "bare monoclinic HfO₂(001)", "bare monoclinic WO₃(001)", "bare monoclinic ZrO₂(-111)", "bare rutile TiO₂(110)", "bare tetragonal SrTiO₃(001), SrO-ended", "bare tetragonal SrTiO₃(001), TiO₂-ended", "bare zinc-blende ZnS(110)", "bare α-Al₂O₃(0001)", "bare α-MoO₃(010)"], "about": "Plane-wave PAW DFT on slabs in the DFT code, with no zero-point terms. A learned potential proposed the structures, r²SCAN+rVV10 converged them, and any other method is a single point on those. This sort of step hasn't been checked against measurements. Where 17 saddles from the same search were set against experiments, mostly for small molecules on silicon and metals, r²SCAN+rVV10's energy from the gas was off by 0.38 eV on average (70% of their mean size), and too low in 16. RPBE has no dispersion term, so can put a state that dispersion binds, as it does a large adsorbed molecule, far too high. The methods' agreement is therefore also counted without it. A member's note names its product. In a plain one just one of the gas's bonds has parted, no halogen has taken the site of one of the surface's anions, and no two of those have bonded. A product that has reacted further can lie far lower, and so doesn't compare with plain ones."}, {"for": ["bare Ag(111)", "bare Al(111)", "bare Au(111)", "bare C54-TiSi₂(001)", "bare CoSi₂(111), ending in a Si–Co–Si trilayer", "bare Cu(100)", "bare Cu(110)", "bare Cu(111)", "bare Ir(111)", "bare IrO₂(110)", "bare Mo(110)", "bare NiAl(110)", "bare NiSi(010), in the setting Pnma, whose b is the shortest axis", "bare Pt(111)", "bare Re(0001)", "bare Rh(111)", "bare Ru(0001)", "bare Ru(10-10)", "bare RuAl(110)", "bare Ta(110)", "bare TaC(100)", "bare TiC(100)", "bare TiN(100)", "bare TiN(111), ending in Ti", "bare W(110)", "bare WC(0001), ending in W", "bare ZrN(100)", "bare cubic TaN(100), distorted", "bare tetragonal W₂N(001), of the β-Mo₂N type", "bare β-Mo₂N(001)", "bare θ-TaN(0001), ending in Ta"], "about": "Plane-wave PAW DFT on slabs in the DFT code, with no zero-point terms. A learned potential proposed the structures, r²SCAN+rVV10 converged them, and any other method is a single point on those. This sort of step hasn't been checked against measurements. Where 17 saddles from the same search were set against experiments, mostly for small molecules on silicon and metals, r²SCAN+rVV10's energy from the gas was off by 0.38 eV on average (70% of their mean size), and too low in 16. In a related check of 14 measured bonds of H, O, Cl and I atoms to metals, r²SCAN+rVV10 overbound by a mean 12% (28% in the four with a halogen), where RPBE erred by 5%. RPBE has no dispersion term, so can put a state that dispersion binds, as it does a large adsorbed molecule, far too high. The methods' agreement is therefore also counted without it. A member's note names its product. In a plain one just one of the gas's bonds has parted, no halogen has taken the site of one of the surface's anions, and no two of those have bonded. A product that has reacted further can lie far lower, and so doesn't compare with plain ones."}, {"for": ["bare Co(0001)", "bare Ni(100)", "bare Ni(111)", "bare Pd(111)", "bare RuO₂(110)", "bare Ti(0001)"], "about": "Plane-wave PAW DFT on slabs in the DFT code, with no zero-point terms. A learned potential proposed the structures, r²SCAN+rVV10 converged them, and any other method is a single point on those. This sort of step hasn't been checked against measurements. Where 17 saddles from the same search were set against experiments, mostly for small molecules on silicon and metals, r²SCAN+rVV10's energy from the gas was off by 0.38 eV on average (70% of their mean size), and too low in 16. In a related check of 14 measured bonds of H, O, Cl and I atoms to metals, r²SCAN+rVV10 overbound by a mean 12% (28% in the four with a halogen), where RPBE erred by 5%. The methods' agreement is therefore also counted without them. A member's note names its product. In a plain one just one of the gas's bonds has parted, no halogen has taken the site of one of the surface's anions, and no two of those have bonded. A product that has reacted further can lie far lower, and so doesn't compare with plain ones."}], "members": [{"member": "a free monolayer of MoSe₂", "note": "Its path ends as Cl (held as an anion, with a Bader charge of -0.6, near the surface but with no covalent bond to it) + Cl (on 1 Se).", "r²SCAN+rVV10": 0.52, "HSE06-D3(BJ)": 0.57, "rev-vdW-DF2": 0.4, "RPBE": 1.03}, {"member": "a free monolayer of MoS₂", "note": "Its own record lists a doubt. Its path ends as Cl (held as an anion, with a Bader charge of -0.5, near the surface but with no covalent bond to it) + Cl (on 1 S).", "r²SCAN+rVV10": 0.88, "HSE06-D3(BJ)": 0.98, "rev-vdW-DF2": 0.76, "RPBE": 1.47}, {"member": "a free monolayer of WS₂", "note": "Its path ends as Cl (held as an anion, with a Bader charge of -0.6, near the surface but with no covalent bond to it) + Cl (on 1 S). It's to the lowest product found, which is at another bond or site than the path. The path's own is +1.14 eV in r²SCAN+rVV10. The lowest product found is 2 Cl (each on 1 S).", "r²SCAN+rVV10": 1.02, "HSE06-D3(BJ)": 1.11, "rev-vdW-DF2": 0.93, "RPBE": 1.55}, {"member": "bare 4H-SiC(11-20)", "note": "Its own record lists a doubt. Its path ends as 2 Cl (each on 1 Si). It's to the lowest product found, which is at another bond or site than the path. The path's own is -4.42 eV in r²SCAN+rVV10. The lowest product found is another form of 2 Cl (each on 1 Si), which leaves two unpaired electrons on the surface.", "r²SCAN+rVV10": -4.94, "HSE06-D3(BJ)": -4.78, "rev-vdW-DF2": -4.33, "RPBE": -3.67}, {"member": "bare Ag(111)", "note": "Its path ends as 2 Cl (each on 3 Ag). It's to the lowest product found, which is at another bond or site than the path. The path's own is -3.99 eV in r²SCAN+rVV10. The lowest product found is another form of 2 Cl (each on 3 Ag).", "r²SCAN+rVV10": -4.07, "rev-vdW-DF2": -3.36, "RPBE": -2.55}, {"member": "bare Al(111)", "note": "Its path ends as 2 Cl (each on 1 Al).", "r²SCAN+rVV10": -4.59, "rev-vdW-DF2": -4.4, "RPBE": -3.86}, {"member": "bare AlN(10-10)", "note": "Its path ends as Cl (on 1 Al and 1 N) + Cl (on 1 Al). It's to the lowest product found, which is at another bond or site than the path. The path's own is -3.23 eV in r²SCAN+rVV10. The lowest product found is 2 Cl (each on 1 Al), which leaves two unpaired electrons on the surface's anions.", "r²SCAN+rVV10": -4.19, "HSE06-D3(BJ)": -4.0, "rev-vdW-DF2": -3.47, "RPBE": -3.05, "ωB97M-V": -3.75}, {"member": "bare Au(111)", "note": "Its own record lists a doubt. Its path ends as Cl (on 2 Au) + Cl (on 3 Au).", "r²SCAN+rVV10": -2.7, "rev-vdW-DF2": -2.13, "RPBE": -1.13}, {"member": "bare C54-TiSi₂(001)", "note": "Its own record lists a doubt. Its path ends as 2 Cl (each on 1 Ti). It's to the lowest product found, which is at another bond or site than the path. The path's own is -5.99 eV in r²SCAN+rVV10. The lowest product found is another form of 2 Cl (each on 1 Ti).", "r²SCAN+rVV10": -6.08, "rev-vdW-DF2": -5.72, "RPBE": -5.07}, {"member": "bare Co(0001)", "note": "Its path ends as 2 Cl (each on 3 Co). It's to the lowest product found, which is at another bond or site than the path. The path's own is -5.27 eV in r²SCAN+rVV10. The lowest product found is another form of 2 Cl (each on 3 Co).", "r²SCAN+rVV10": -5.38, "rev-vdW-DF2": -4.69, "RPBE": -3.73}, {"member": "bare CoSi₂(111), ending in a Si–Co–Si trilayer", "note": "Its path ends as 2 Cl (each on 1 Co and 1 Si).", "r²SCAN+rVV10": -4.3, "rev-vdW-DF2": -3.72, "RPBE": -2.95}, {"member": "bare Cu(100)", "note": "Its path ends as 2 Cl (each on 4 Cu).", "r²SCAN+rVV10": -5.07, "rev-vdW-DF2": -4.27, "RPBE": -3.41}, {"member": "bare Cu(110)", "note": "Its path ends as 2 Cl (each on 2 Cu).", "r²SCAN+rVV10": -5.13, "rev-vdW-DF2": -4.39, "RPBE": -3.7}, {"member": "bare Cu(111)", "note": "Its path ends as 2 Cl (each on 3 Cu).", "r²SCAN+rVV10": -4.6, "rev-vdW-DF2": -3.84, "RPBE": -2.94}, {"member": "bare GaAs(110)", "note": "Its own record lists a doubt. Its path ends as Cl (on 1 As) + Cl (on 1 Ga). It's to the lowest product found, which is at another bond or site than the path. The path's own is -2.90 eV in r²SCAN+rVV10. The lowest product found is another form of Cl (on 1 As) + Cl (on 1 Ga).", "r²SCAN+rVV10": -3.39, "HSE06-D3(BJ)": -3.43, "rev-vdW-DF2": -3.11, "RPBE": -2.55}, {"member": "bare GaN(10-10)", "note": "Its path ends as Cl (on 1 Ga and 1 N) + Cl (on 1 Ga). It's to the lowest product found, which is at another bond or site than the path. The path's own is -2.52 eV in r²SCAN+rVV10. The lowest product found is 2 Cl (each on 1 Ga), which leaves two unpaired electrons on the surface's anions.", "r²SCAN+rVV10": -3.51, "HSE06-D3(BJ)": -3.33, "rev-vdW-DF2": -2.73, "RPBE": -2.32}, {"member": "bare GaP(110)", "note": "Its path ends as Cl (on 1 Ga) + Cl (on 1 P). It's to the lowest product found, which is at another bond or site than the path. The path's own is -3.01 eV in r²SCAN+rVV10. The lowest product found is another form of Cl (on 1 Ga) + Cl (on 1 P).", "r²SCAN+rVV10": -3.51, "HSE06-D3(BJ)": -3.55, "rev-vdW-DF2": -3.22, "RPBE": -2.62, "ωB97M-V": -3.48}, {"member": "bare Ge(100), with buckled dimers (p(2×2))", "note": "Its own record lists a doubt. Its path ends as 2 Cl (each on 1 Ge). It's to the lowest product found, which is at another bond or site than the path. The path's own is -4.35 eV in r²SCAN+rVV10. The lowest product found is another form of 2 Cl (each on 1 Ge).", "r²SCAN+rVV10": -4.55, "HSE06-D3(BJ)": -4.51, "rev-vdW-DF2": -4.05, "RPBE": -3.66}, {"member": "bare InP(110)", "note": "Its path ends as Cl (on 1 In and 1 P) + Cl (on 1 In), with the surface's In49–P55 parted. It's to the lowest product found, which is at another bond or site than the path. The path's own is -2.35 eV in r²SCAN+rVV10. The lowest product found is Cl (on 1 In) + Cl (on 1 P).", "r²SCAN+rVV10": -3.39, "HSE06-D3(BJ)": -3.42, "rev-vdW-DF2": -3.12, "RPBE": -2.61}, {"member": "bare Ir(111)", "note": "Its path ends as Cl (on 1 Ir) + Cl (on 3 Ir). It's to the lowest product found, which is at another bond or site than the path. The path's own is -3.67 eV in r²SCAN+rVV10. The lowest product found is 2 Cl (each on 3 Ir).", "r²SCAN+rVV10": -3.85, "rev-vdW-DF2": -3.3, "RPBE": -2.24}, {"member": "bare IrO₂(110)", "note": "Its own record lists a doubt. Its path ends as 2 Cl (each on 1 Ir). It's to the lowest product found, which is at another bond or site than the path. The path's own is -4.19 eV in r²SCAN+rVV10. The lowest product found is another form of 2 Cl (each on 1 Ir).", "r²SCAN+rVV10": -4.34, "rev-vdW-DF2": -3.95, "RPBE": -3.11}, {"member": "bare Mo(110)", "note": "Its path ends as 2 Cl (each on 3 Mo).", "r²SCAN+rVV10": -6.58, "rev-vdW-DF2": -6.06, "RPBE": -5.11}, {"member": "bare Ni(100)", "note": "Its path ends as 2 Cl (each on 4 Ni). It's to the lowest product found, which is at another bond or site than the path. The path's own is -5.91 eV in r²SCAN+rVV10. The lowest product found is another form of 2 Cl (each on 4 Ni).", "r²SCAN+rVV10": -5.98, "rev-vdW-DF2": -5.01, "RPBE": -4.03}, {"member": "bare Ni(111)", "note": "Its path ends as 2 Cl (each on 3 Ni).", "r²SCAN+rVV10": -5.24, "rev-vdW-DF2": -4.38, "RPBE": -3.42}, {"member": "bare NiAl(110)", "note": "Its path ends as 2 Cl (each on 1 Al and 2 Ni).", "r²SCAN+rVV10": -4.23, "rev-vdW-DF2": -3.73, "RPBE": -2.84}, {"member": "bare NiO(100)", "note": "Its own record lists a doubt. Its path ends as 2 Cl (each on 1 Ni). It's to the lowest product found, which is at another bond or site than the path. The path's own is -1.74 eV in r²SCAN+rVV10. r²SCAN+rVV10 chose that product, and in HSE06-D3(BJ) the record's other one is lower. The lowest product found is Cl (on 1 Ni) + Cl (on 2 Ni). The product's fragments have taken electrons from the slab's valence band, which all but closes its gap. Semilocal DFT tends to spread such holes out, and so probably puts this product too low.", "r²SCAN+rVV10": -1.91, "HSE06-D3(BJ)": -0.08, "rev-vdW-DF2": -2.73, "RPBE": -1.86}, {"member": "bare NiSi(010), in the setting Pnma, whose b is the shortest axis", "note": "Its own record lists a doubt. Its path ends as Cl (on 1 Si) + Cl (on 2 Ni). It's to the lowest product found, which is at another bond or site than the path. The path's own is -4.50 eV in r²SCAN+rVV10. The lowest product found is 2 Cl (each on 1 Si).", "r²SCAN+rVV10": -5.18, "rev-vdW-DF2": -4.67, "RPBE": -4.15}, {"member": "bare Pd(111)", "note": "Its own record lists a doubt. Its path ends as 2 Cl (each on 3 Pd). It's to the lowest product found, which is at another bond or site than the path. The path's own is -4.08 eV in r²SCAN+rVV10. The lowest product found is another form of 2 Cl (each on 3 Pd).", "r²SCAN+rVV10": -4.18, "rev-vdW-DF2": -3.56, "RPBE": -2.48}, {"member": "bare Pt(111)", "note": "Its own record lists a doubt. Its path ends as Cl (on 1 Pt) + Cl (on 3 Pt). It's to the lowest product found, which is at another bond or site than the path. The path's own is -3.09 eV in r²SCAN+rVV10. r²SCAN+rVV10 chose that product, and in RPBE the record's other one is lower. The lowest product found is 2 Cl (each on 3 Pt).", "r²SCAN+rVV10": -3.28, "rev-vdW-DF2": -2.64, "RPBE": -1.5}, {"member": "bare Re(0001)", "note": "Its path ends as 2 Cl (each on 3 Re). It's to the lowest product found, which is at another bond or site than the path. The path's own is -5.51 eV in r²SCAN+rVV10. The lowest product found is another form of 2 Cl (each on 3 Re).", "r²SCAN+rVV10": -5.67, "rev-vdW-DF2": -5.07, "RPBE": -4.07}, {"member": "bare Rh(111)", "note": "Its own record lists a doubt. Its path ends as 2 Cl (each on 3 Rh). It's to the lowest product found, which is at another bond or site than the path. The path's own is -4.82 eV in r²SCAN+rVV10. The lowest product found is another form of 2 Cl (each on 3 Rh).", "r²SCAN+rVV10": -4.9, "rev-vdW-DF2": -4.33, "RPBE": -3.25}, {"member": "bare Ru(0001)", "note": "Its path ends as 2 Cl (each on 3 Ru).", "r²SCAN+rVV10": -5.68, "rev-vdW-DF2": -5.12, "RPBE": -4.09}, {"member": "bare Ru(10-10)", "note": "Its own record lists a doubt. Its path ends as 2 Cl (each on 2 Ru).", "r²SCAN+rVV10": -5.65, "rev-vdW-DF2": -5.26, "RPBE": -4.43}, {"member": "bare RuAl(110)", "note": "Its own record lists a doubt. Its path ends as 2 Cl (each on 1 Al and 2 Ru). It's to the lowest product found, which is at another bond or site than the path. The path's own is -4.87 eV in r²SCAN+rVV10. The lowest product found is another form of 2 Cl (each on 1 Al and 2 Ru).", "r²SCAN+rVV10": -5.12, "rev-vdW-DF2": -4.63, "RPBE": -3.71}, {"member": "bare RuO₂(110)", "note": "Its own record lists a doubt. Its path ends as 2 Cl (each on 1 Ru). It's to the lowest product found, which is at another bond or site than the path. The path's own is -3.17 eV in r²SCAN+rVV10. The lowest product found is another form of 2 Cl (each on 1 Ru).", "r²SCAN+rVV10": -3.27, "rev-vdW-DF2": -3.13, "RPBE": -2.22}, {"member": "bare Si(100), with buckled dimers (p(2×2))", "note": "Its own record lists a doubt. Its path ends as 2 Cl (each on 1 Si). It's to the lowest product found, which is at another bond or site than the path. The path's own is -5.37 eV in r²SCAN+rVV10. The lowest product found is another form of 2 Cl (each on 1 Si).", "r²SCAN+rVV10": -5.67, "HSE06-D3(BJ)": -5.59, "rev-vdW-DF2": -5.21, "RPBE": -4.76}, {"member": "bare Si(111), with adatoms and rest atoms (2×2)", "note": "Its own record lists a doubt. Its path ends as 2 Cl (each on 1 Si). It's to the lowest product found, which is at another bond or site than the path. The path's own is -5.47 eV in r²SCAN+rVV10. r²SCAN+rVV10 chose that product, and in RPBE the record's other one is lower. The lowest product found is another form of 2 Cl (each on 1 Si), which leaves two unpaired electrons on the surface.", "r²SCAN+rVV10": -5.54, "HSE06-D3(BJ)": -5.6, "rev-vdW-DF2": -5.01, "RPBE": -4.55}, {"member": "bare Ta(110)", "note": "Its path ends as 2 Cl (each on 3 Ta). It's to the lowest product found, which is at another bond or site than the path. The path's own is -7.37 eV in r²SCAN+rVV10. The lowest product found is another form of 2 Cl (each on 3 Ta).", "r²SCAN+rVV10": -7.48, "rev-vdW-DF2": -6.66, "RPBE": -5.78}, {"member": "bare TaC(100)", "note": "Its path ends as 2 Cl (each on 1 Ta). It's to the lowest product found, which is at another bond or site than the path. The path's own is -5.33 eV in r²SCAN+rVV10. The lowest product found is another form of 2 Cl (each on 1 Ta).", "r²SCAN+rVV10": -5.44, "rev-vdW-DF2": -4.91, "RPBE": -4.38}, {"member": "bare Ti(0001)", "note": "Its own record lists a doubt. Its path ends as 2 Cl (each on 3 Ti). It's to the lowest product found, which is at another bond or site than the path. The path's own is -7.60 eV in r²SCAN+rVV10. The lowest product found is another form of 2 Cl (each on 3 Ti).", "r²SCAN+rVV10": -7.77, "rev-vdW-DF2": -7.45, "RPBE": -6.47}, {"member": "bare TiC(100)", "note": "It ends as 2 Cl (each on 1 Ti).", "r²SCAN+rVV10": -2.67, "rev-vdW-DF2": -2.4, "RPBE": -1.8}, {"member": "bare TiN(100)", "note": "Its own record lists a doubt. Its path ends as 2 Cl (each on 1 Ti). It's to the lowest product found, which is at another bond or site than the path. The path's own is -5.49 eV in r²SCAN+rVV10. The lowest product found is another form of 2 Cl (each on 1 Ti).", "r²SCAN+rVV10": -5.66, "rev-vdW-DF2": -4.99, "RPBE": -4.5}, {"member": "bare TiN(111), ending in Ti", "note": "Its own record lists a doubt. Its path ends as 2 Cl (each on 3 Ti). It's to the lowest product found, which is at another bond or site than the path. The path's own is -8.04 eV in r²SCAN+rVV10. The lowest product found is another form of 2 Cl (each on 3 Ti).", "r²SCAN+rVV10": -8.08, "rev-vdW-DF2": -7.81, "RPBE": -6.69}, {"member": "bare W(110)", "note": "Its path ends as 2 Cl (each on 3 W).", "r²SCAN+rVV10": -6.22, "rev-vdW-DF2": -5.66, "RPBE": -4.69}, {"member": "bare WC(0001), ending in W", "note": "Its path ends as 2 Cl (each on 3 W). It's to the lowest product found, which is at another bond or site than the path. The path's own is -6.23 eV in r²SCAN+rVV10. The lowest product found is another form of 2 Cl (each on 3 W).", "r²SCAN+rVV10": -6.86, "rev-vdW-DF2": -6.27, "RPBE": -5.14}, {"member": "bare ZrN(100)", "note": "Its own record lists a doubt. Its path ends as 2 Cl (each on 1 Zr).", "r²SCAN+rVV10": -7.09, "rev-vdW-DF2": -6.31, "RPBE": -5.89}, {"member": "bare amorphous HfO₂", "note": "Its own record lists a doubt. Its path ends as Cl (on 1 Hf and 1 O) + Cl (on 1 Hf). It's to the lowest product found, which is at another bond or site than the path. The path's own is -1.59 eV in r²SCAN+rVV10. The lowest product found is Cl (on 1 Hf) + Cl (on 1 O).", "r²SCAN+rVV10": -1.99, "HSE06-D3(BJ)": -2.02, "rev-vdW-DF2": -1.66, "RPBE": -0.87, "ωB97M-V": -2.0}, {"member": "bare anatase TiO₂(001)", "note": "Its own record lists a doubt. Its path starts after some of the surface's atoms have changed their bonds, whose barrier wasn't calculated. Its path ends as Cl (on 1 O and 1 Ti) + Cl (on 1 Ti), with the surface's Ti91–O101 parted. It's to the lowest product found, which is at another bond or site than the path. The path's own is -1.28 eV in r²SCAN+rVV10. The lowest product also has Ti91–O100 parted, which its energy includes. The lowest product found is Cl (on 1 O) + Cl (on 1 Ti).", "r²SCAN+rVV10": -1.46, "HSE06-D3(BJ)": -1.56, "rev-vdW-DF2": -1.18, "RPBE": -0.66, "ωB97M-V": -1.33}, {"member": "bare anatase TiO₂(101)", "note": "Its path ends as Cl (on 1 O) + Cl (on 1 Ti). It's to the lowest product found, which is at another bond or site than the path. The path's own is -0.13 eV in r²SCAN+rVV10. The lowest product found is another form of Cl (on 1 O) + Cl (on 1 Ti).", "r²SCAN+rVV10": -0.29, "HSE06-D3(BJ)": -0.3, "rev-vdW-DF2": -0.11, "RPBE": 0.61, "ωB97M-V": -0.18}, {"member": "bare cubic TaN(100), distorted", "note": "Its own record lists a doubt. Its path ends as 2 Cl (each on 1 Ta). It's to the lowest product found, which is at another bond or site than the path. The path's own is -6.19 eV in r²SCAN+rVV10. The lowest product found is another form of 2 Cl (each on 1 Ta).", "r²SCAN+rVV10": -6.53, "rev-vdW-DF2": -5.87, "RPBE": -5.19}, {"member": "bare monoclinic HfO₂(-111)", "note": "Its own record lists a doubt. Its path starts after some of the surface's atoms have changed their bonds, whose barrier wasn't calculated. Its path ends as Cl (on 1 Hf and 1 O) + Cl (on 1 Hf), with the surface's Hf91–O101 parted. It's to the lowest product found, which is at another bond or site than the path. The path's own is -1.04 eV in r²SCAN+rVV10. The lowest product found is Cl (on 1 O) + Cl (on 2 Hf).", "r²SCAN+rVV10": -1.53, "HSE06-D3(BJ)": -1.52, "rev-vdW-DF2": -1.21, "RPBE": -0.31, "ωB97M-V": -1.58}, {"member": "bare monoclinic HfO₂(001)", "note": "Its own record lists a doubt. Its path ends as Cl (on 2 Hf and 1 O) + Cl (on 2 Hf), with the surface's Hf87–O92 formed, and Hf85–O92 parted, where Cl97 has taken O92's site. It's to the lowest product found, which is at another bond or site than the path. The path's own is -2.21 eV in r²SCAN+rVV10. The lowest product also has Hf87–O92 formed, and Hf85–O92 parted, which its energy includes. The lowest product found with no halogen in an anion's site and no new bond between anions is Cl (on 1 Hf and 1 O) + Cl (on 1 Hf).", "r²SCAN+rVV10": -2.39, "HSE06-D3(BJ)": -2.42, "rev-vdW-DF2": -1.92, "RPBE": -1.06, "ωB97M-V": -2.32}, {"member": "bare monoclinic WO₃(001)", "note": "Its own record lists a doubt. Its path ends as Cl (on 1 O) + Cl (on 1 W).", "r²SCAN+rVV10": 0.34, "HSE06-D3(BJ)": 0.76, "rev-vdW-DF2": 0.53, "RPBE": 1.67}, {"member": "bare monoclinic ZrO₂(-111)", "note": "Its path ends as Cl (on 1 O and 1 Zr) + Cl (on 2 Zr).", "r²SCAN+rVV10": -1.5, "HSE06-D3(BJ)": -1.47, "rev-vdW-DF2": -1.18, "RPBE": -0.17, "ωB97M-V": -1.54}, {"member": "bare rutile TiO₂(110)", "note": "Its own record lists a doubt. Its path ends as Cl (on 1 O) + Cl (on 1 Ti).", "r²SCAN+rVV10": -0.74, "HSE06-D3(BJ)": -0.76, "rev-vdW-DF2": -0.56, "RPBE": 0.22, "ωB97M-V": -0.71}, {"member": "bare tetragonal SrTiO₃(001), SrO-ended", "note": "Its own record lists a doubt. Its path ends as Cl (on 1 O and 2 Sr) + Cl (on 2 Sr).", "r²SCAN+rVV10": -2.2, "HSE06-D3(BJ)": -2.29, "rev-vdW-DF2": -1.97, "RPBE": -1.71, "ωB97M-V": -2.13}, {"member": "bare tetragonal SrTiO₃(001), TiO₂-ended", "note": "Its own record lists a doubt. Its path ends as Cl (on 1 O and 1 Ti) + Cl (on 1 Ti).", "r²SCAN+rVV10": -1.19, "HSE06-D3(BJ)": -1.27, "rev-vdW-DF2": -0.95, "RPBE": -0.33, "ωB97M-V": -1.18}, {"member": "bare tetragonal W₂N(001), of the β-Mo₂N type", "note": "Its own record lists a doubt. Its path ends as Cl (on 1 W) + Cl (on 2 W). It's to the lowest product found, which is at another bond or site than the path. The path's own is -6.34 eV in r²SCAN+rVV10. The lowest product found is 2 Cl (each on 2 W).", "r²SCAN+rVV10": -6.43, "rev-vdW-DF2": -5.73, "RPBE": -4.86}, {"member": "bare zinc-blende ZnS(110)", "note": "Its path ends as Cl (on 1 S) + Cl (on 1 Zn). It's to the lowest product found, which is at another bond or site than the path. The path's own is -0.96 eV in r²SCAN+rVV10. The lowest product found is another form of Cl (on 1 S) + Cl (on 1 Zn).", "r²SCAN+rVV10": -1.5, "HSE06-D3(BJ)": -1.51, "rev-vdW-DF2": -1.36, "RPBE": -0.78, "ωB97M-V": -1.45}, {"member": "bare α-Al₂O₃(0001)", "note": "Its path ends as Cl (on 1 Al) + Cl (on 1 O), with the surface's O83–Al139 formed. It's to the lowest product found, which is at another bond or site than the path. The path's own is -0.96 eV in r²SCAN+rVV10. r²SCAN+rVV10 chose that product, and in HSE06-D3(BJ) the record's other one is lower. The lowest product found is 2 Cl (each on 1 Al). The product's fragments have taken electrons from the slab's valence band, which all but closes its gap. Semilocal DFT tends to spread such holes out, and so probably puts this product too low.", "r²SCAN+rVV10": -1.08, "HSE06-D3(BJ)": 0.25, "rev-vdW-DF2": -1.26, "RPBE": -1.07}, {"member": "bare α-MoO₃(010)", "note": "Its own record lists a doubt. It ends as Cl (on 1 O) + Cl (on 2 Mo). It's to the lowest product found. The first search's product gives +1.98 eV in r²SCAN+rVV10. The lowest product also has Mo58–O64 formed, which its energy includes. The lowest product found is Cl (on 1 Mo) + Cl (on 1 O).", "r²SCAN+rVV10": 1.05, "HSE06-D3(BJ)": 1.41, "rev-vdW-DF2": 1.11, "RPBE": 2.15, "ωB97M-V": 1.52}, {"member": "bare β-Mo₂N(001)", "note": "Its own record lists a doubt. Its path ends as 2 Cl (each on 2 Mo). It's to the lowest product found, which is at another bond or site than the path. The path's own is -6.00 eV in r²SCAN+rVV10. The lowest product found is another form of 2 Cl (each on 2 Mo).", "r²SCAN+rVV10": -6.12, "rev-vdW-DF2": -5.52, "RPBE": -4.6}, {"member": "bare θ-TaN(0001), ending in Ta", "note": "Its own record lists a doubt. Its path ends as 2 Cl (each on 3 Ta). It's to the lowest product found, which is at another bond or site than the path. The path's own is -7.59 eV in r²SCAN+rVV10. The lowest product found is another form of 2 Cl (each on 3 Ta).", "r²SCAN+rVV10": -7.9, "rev-vdW-DF2": -7.16, "RPBE": -6.07}], "agreement": {"margin": 0.03, "rev-vdW-DF2 against r²SCAN+rVV10": {"on_each_member's_sign": {"agree": 63, "disagree": 0}, "on_each_pair's_order": {"agree": 1886, "disagree": 31, "too_close_to_tell": 36}, "mean_difference": 0.433, "mean_absolute_difference_as_percent_of_the_mean_size": 11.5, "mean_absolute_difference_in_changes_between_members_as_percent_of_their_mean_size": 12.2}, "HSE06-D3(BJ) against r²SCAN+rVV10": {"on_each_member's_sign": {"agree": 25, "disagree": 1}, "on_each_pair's_order": {"agree": 303, "disagree": 15, "too_close_to_tell": 7}, "mean_difference": 0.167, "mean_absolute_difference_as_percent_of_the_mean_size": 9.0, "mean_absolute_difference_in_changes_between_members_as_percent_of_their_mean_size": 14.9}, "ωB97M-V against r²SCAN+rVV10": {"on_each_member's_sign": {"agree": 13, "disagree": 0}, "on_each_pair's_order": {"agree": 75, "disagree": 0, "too_close_to_tell": 3}, "mean_difference": 0.101, "mean_absolute_difference_as_percent_of_the_mean_size": 6.4, "mean_absolute_difference_in_changes_between_members_as_percent_of_their_mean_size": 11.2}, "RPBE against r²SCAN+rVV10": {"on_each_member's_sign": {"agree": 61, "disagree": 2}, "on_each_pair's_order": {"agree": 1840, "disagree": 80, "too_close_to_tell": 33}, "mean_difference": 1.21, "mean_absolute_difference_as_percent_of_the_mean_size": 29.3, "mean_absolute_difference_in_changes_between_members_as_percent_of_their_mean_size": 17.7}}}]}